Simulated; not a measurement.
{"formula": "C19H16N2O", "space_group": "P-1", "property": "refractive index and optical absorption", "method": {"name": "r²SCAN+rVV10 by independent particles, moved to HSE06's gap, without excitons, local fields, phonons or spin–orbit coupling", "program": "dft", "known_error": "In our tests on three crystals of molecules or rare-gas atoms the refractive index was 6 to 9% too high, partly because their relaxed cells are denser than the measured ones."}, "notes": ["Local fields, which are strong in a molecule or a molecular ion, would lower the index most along its bonds, and can halve the birefringence, though they hardly changed a carbonate's.", "The onsets rest on HSE06's gap, which is too narrow in such crystals, and leave out excitons, which lower a real edge and so take back much of that error, or reverse it. In our two tests, that gap lay 0.3 and 0.4 eV above the measured edge of absorption.", "Coordinates of k are in the reciprocal axes of the conventional cell.", "The remaining notes are on the crystal's structure and ground state.", "In a crystal of molecules, the gap in r²SCAN+rVV10 was typically 35 to 45% narrower than by G₀W₀ in our tests."], "structure": {"cell": {"a": 7.893, "b": 8.667, "c": 10.871, "alpha": 107.45, "beta": 93.32, "gamma": 93.97}, "sites": [["C", "2i", 0.0346, 0.4219, 0.1157], ["C", "2i", 0.0485, 0.6309, 0.3723], ["C", "2i", 0.0475, 0.7059, 0.5053], ["C", "2i", 0.1109, 0.3921, 0.718], ["C", "2i", 0.114, 0.2474, 0.4308], ["C", "2i", 0.1158, 0.2515, 0.7681], ["C", "2i", 0.1866, 0.4862, 0.1793], ["C", "2i", 0.1985, 0.5818, 0.3145], ["C", "2i", 0.1861, 0.0976, 0.4532], ["C", "2i", 0.2038, 0.7359, 0.5798], ["C", "2i", 0.2074, 0.8913, 0.9733], ["C", "2i", 0.2475, 0.046, 0.0586], ["C", "2i", 0.2782, 0.6033, 0.8869], ["C", "2i", 0.2971, 0.7635, 0.987], ["C", "2i", 0.3527, 0.6153, 0.3915], ["C", "2i", 0.3543, 0.693, 0.5233], ["C", "2i", 0.3736, 0.0732, 0.159], ["C", "2i", 0.4248, 0.791, 0.0878], ["C", "2i", 0.461, 0.9453, 0.1747], ["H", "2i", 0.0199, 0.339, 0.0184], ["H", "2i", 0.088, 0.2249, 0.3267], ["H", "2i", 0.0944, -0.0086, 0.416], ["H", "2i", 0.1121, 0.8735, 0.8933], ["H", "2i", 0.1833, 0.1459, 0.0439], ["H", "2i", 0.2065, 0.7961, 0.6831], ["H", "2i", 0.2105, 0.3516, 0.4632], ["H", "2i", 0.2192, 0.1129, 0.5553], ["H", "2i", 0.226, 0.3985, 0.6682], ["H", "2i", 0.3024, 0.4559, 0.1322], ["H", "2i", 0.3009, 0.0707, 0.4026], ["H", "2i", 0.4052, 0.1959, 0.2232], ["H", "2i", 0.4683, 0.5775, 0.3466], ["H", "2i", 0.4741, 0.7188, 0.5828], ["H", "2i", 0.4395, 0.0338, 0.7476], ["H", "2i", 0.4956, 0.6914, 0.0963], ["O", "2i", 0.4014, 0.5272, 0.8514], ["N", "2i", 0.1112, 0.1406, 0.8062], ["N", "2i", 0.1173, 0.5408, 0.8272]], "relaxed_in": "r²SCAN+rVV10", "starting_structure": "a measured one from the Crystallography Open Database"}, "values": {"refractive_index_at_long_wavelengths": 1.82, "electronic_permittivity": 3.3, "refractive_index_at_589_nm": 1.88, "refractive_index_at_589_nm_by_polarisation": {"at 41° from c": 1.68, "at 45° from a": 1.87, "at 51° from c": 2.09}, "birefringence_at_long_wavelengths": 0.327, "birefringence_at_589_nm": 0.41, "abbe_number": 15, "onset_of_direct_absorption_at_1_per_μm_eV": 3.63, "onset_above_band_gap_eV": 0.03, "onset_of_direct_absorption_at_10_per_μm_eV": 3.64, "direct_absorption_at_589_nm_per_μm": 0, "efficiency_of_an_ideal_solar_cell_0.5_μm_thick_by_direct_absorption_percent": 0.8}, "ground_state": {"method": "r²SCAN+rVV10", "program": "dft", "energy_above_hull_meV_per_atom": 200, "magnetic_order": "none"}, "notes_on_the_results": {"notes": ["Every transition is moved up by 0.74 eV, which makes the least direct gap 3.63 eV, as in HSE06. The band gap in HSE06 is 3.61 eV, and without phonons nothing is absorbed between the two.", "The transition across r²SCAN+rVV10's least direct gap, at a point near k = (0.42, 0.24, −0.45), is allowed: its Kane energy 2|p|²/m is 1.02 eV, as a mean over polarisations.", "Some polarisation reaches 1 per μm at 3.63 eV, and at 4.30 eV all of them do, a spread of 0.67 eV. The first polarisation lies at 49° from c and the last at 27° from b, 87° apart.", "Up to 11 eV, the mean ε₂, smoothed by 0.1 eV, has 6 peaks, of which the lowest in energy and the most prominent are 2.5 at 3.8 eV, 3.4 at 5.7 eV, 3.4 at 6.1 eV and 1.5 at 8.8 eV.", "The remaining notes are on the crystal's structure and ground state.", "Its volume ends 7% smaller than in the measured structure from which it began. The calculation leaves out thermal and zero-point expansion."]}, "run_times": {"this_property": ["HSE06 single point with band energies (76 atoms, 18 k-points, bands at 7 k-points): 61 s on 32 vCPUs (Intel Xeon).", "r²SCAN+rVV10 single point with independent-particle optics (76 atoms, 32 k-points, 284 bands, k·p interpolation between the k-points): 1.7 min on 16 vCPUs (Intel Xeon).", "r²SCAN+rVV10 single point with independent-particle optics (76 atoms, 32 k-points, 1 k-point for the optics, 104 empty bands): 55 s on 16 vCPUs (Intel Xeon).", "Together these used 74 vCPU-minutes."]}}